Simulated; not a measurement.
{"formula": "MgPd7Au4", "space_group": "P-1", "property": "Bader charges", "method": {"name": "r²SCAN, with Bader's analysis of the density", "program": "our DFT code", "known_error": "In our tests on over 100 crystals, our DFT code's and VASP's mean charges of an element differed by 0.01 e in the median, and by about 0.3 e at most, in perchlorates, where our DFT code's match a calculation with all the electrons."}, "notes": ["Sites are numbered by element in the order of the structure's list, and are given only where an element's atoms differ by 0.05 e or more.", "A Bader charge is not an oxidation state: in a salt it's usually smaller, and in an alloy it also counts how the atoms share the space.", "Our own script averages the atoms' charges, and gives any maximum of the density on a bond between two like atoms of a non-metal or metalloid to those atoms.", "Electrons between the atoms, as in an electride, count as an atom's unless the density has a maximum there.", "The values leave out spin–orbit coupling."], "structure": {"cell": {"a": 4.886, "b": 5.631, "c": 7.471, "alpha": 78.52, "beta": 71.14, "gamma": 89.81}, "sites": [["Mg", "1a", 0, 0, 0], ["Pd", "1c", 0, 0.5, 0], ["Pd", "2i", 0.1689, 0.9183, 0.3284], ["Pd", "2i", 0.33, 0.3293, 0.6714], ["Pd", "2i", 0.4995, 0.2478, 0.9996], ["Au", "2i", 0.1696, 0.4203, 0.3304], ["Au", "2i", 0.3306, 0.8335, 0.6697]], "relaxed_in": "r²SCAN", "starting_structure": "a calculated one from the Alexandria database"}, "values": {"mean_charges_e": {"Mg": 1.62, "Pd": -0.13, "Au": -0.17}, "charges_of_unlike_sites_e": {"Pd1": -0.18, "Pd2": -0.07, "Pd3": -0.08, "Pd4": -0.22, "Au1": -0.12, "Au2": -0.23}, "mean_basin_volumes_Å3": {"Mg": 5.5, "Pd": 16.3, "Au": 17.6}}, "ground_state": {"method": "r²SCAN", "program": "our DFT code", "energy_above_hull_meV_per_atom": 6, "magnetic_order": "none"}, "run_times": {"this_property": ["Our DFT code, r²SCAN single point with Bader charges (12 atoms, 480 k-points): 57 s on 16 vCPUs (Intel Xeon)."]}}